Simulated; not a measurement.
{"formula": "CaVO(AsO4)", "space_group": "P2_1", "property": "band gap and magnetic moments under pressure", "method": {"name": "r²SCAN, from cells of slightly less and more volume with the shape and atoms relaxed, at 0 K", "program": "dft", "known_error": "In our tests of r²SCAN on nine mostly stiff crystals without moments, the gap's dE/d ln V was on average 1.0 eV from the measured one and its dE/dP 7 meV per GPa, though a soft crystal's error per GPa can be many times that, and those tests say nothing of a magnet's slopes."}, "notes": ["The remaining notes are on the crystal's structure and ground state.", "r²SCAN can choose the wrong magnetic order, or give one to a crystal that really has none."], "caution": "Some of these results are doubtful; see the notes after them.", "values": {"gap_slope_with_pressure_meV_per_GPa": -8.8, "gap_slope_with_log_volume_eV": 0.69, "least_direct_gap_slope_with_log_volume_eV": 0.77, "log_moment_slope_with_log_volume": 0.07, "hydrostatic_bulk_modulus_GPa": 78.2}, "structure": {"cell": {"a": 5.813, "b": 8.948, "c": 7.577, "beta": 89.85}, "sites": [["Ca", "2a", 0.2249, 0, 0.1554], ["Ca", "2a", 0.272, 0.8303, 0.6667], ["V", "2a", 0.0145, 0.6578, 0.2576], ["V", "2a", 0.508, 0.1667, 0.7554], ["As", "2a", 0.232, 0.462, 0.5998], ["As", "2a", 0.2691, 0.3595, 0.0946], ["O", "2a", -0.0003, 0.3488, 0.5792], ["O", "2a", 0.0153, 0.4494, 0.1251], ["O", "2a", 0.1647, 0.581, 0.7627], ["O", "2a", 0.2428, 0.2481, 0.9128], ["O", "2a", 0.2456, 0.7518, 0.1173], ["O", "2a", 0.2565, 0.0858, 0.6377], ["O", "2a", 0.2579, 0.5763, 0.4183], ["O", "2a", 0.3392, 0.2424, 0.2589], ["O", "2a", 0.4902, 0.3752, 0.622], ["O", "2a", 0.4936, 0.4801, 0.081]], "relaxed_in": "r²SCAN", "starting_structure": "a calculated one from the Materials Project"}, "ground_state": {"method": "r²SCAN", "program": "dft", "energy_above_hull_meV_per_atom": 111, "band_gap_eV": 0.34, "magnetic_order": "ferromagnetic", "kind_of_order_is_decided_in_this_method": false}, "notes_on_the_results": {"notes": ["With 1% less and more volume (steps of 0.01 in ln V), and the shape and atoms relaxed, in the same magnetic order, the pressure changes by +0.81 and −0.75 GPa, which is a bulk modulus of 78.2 GPa. Each 1% of volume changes a by 0.22%, b by 0.19% and c by 0.59%, and the angles too.", "The r²SCAN gap changes by −7 meV when squeezed and by +7 meV when stretched, so dE/d ln V is 0.69 eV and dE/dP is −8.8 meV per GPa.", "The least direct gap changes by −8 meV when squeezed and by +7 meV when stretched, so its dE/d ln V is 0.77 eV and its dE/dP is −9.8 meV per GPa.", "The integral of the spin density's size, which is 0.27 μB per atom, changes by −0.07% when squeezed and by +0.07% when stretched, so d ln m/d ln V is 0.07. The net moment doesn't change.", "A slope of under 1 eV in the volume is within the method's error, so even its sign is unsure.", "The remaining notes are on the crystal's structure and ground state.", "The magnetic order is undecided, since the lowest states are too close to rank with confidence.", "Without a U, the gap in r²SCAN of a compound with moments on an open d shell can be several times too narrow."]}, "run_times": {"this_property": ["r²SCAN relaxation in a fixed cell, 7 runs (32 atoms, 120 k-points, spin-polarised): from 59 s (2 steps) to 10 min (7 steps) on 16 vCPUs, summing to 32 min.", "r²SCAN single point with band energies, 3 runs (32 atoms, 120 k-points, spin-polarised): from 42 s to 69 s (both of those: bands at 36 k-points) on 16 vCPUs, summing to 2.8 min.", "Together these used 9.4 vCPU-hours."]}}